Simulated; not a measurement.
{"formula": "Cs4La3PuTe8", "space_group": "R-3m", "property": "magnetic ground state among collinear orders", "method": {"name": "r²SCAN+rVV10", "program": "dft", "known_error": "On compounds of Ce, Yb and the actinides in our tests, it told rightly whether a magnet has a net moment or is an antiferromagnet in 29 of 41, and gave moments to 30 of 43 that have no magnetic order."}, "notes": ["The moments are spins alone, and a site's is that within a sphere whose radius is about 0.4 of its atom's shortest bond.", "The values with spin–orbit coupling rest on a further run, with no atom moved and the spins started along c. All the others leave it out. A small change in an actinide's spin doesn't show that the coupling matters little.", "A partly filled 5f shell has several states in r²SCAN, and a calculation can end in one that is up to 0.1 eV per atom above the lowest, with another gap and another ranking of the magnetic orders.", "The moments on plutonium are the spins alone, without the orbital moment, which opposes the spin and is usually as large or larger. The real moments on plutonium, and their order, may be quite different, or they may vanish. With five 5f electrons plutonium's real moment is about 1 μB at most, and with six it is zero, so a larger spin here doesn't mean a larger real moment.", "With moments on an open 5f shell, the gap in r²SCAN+rVV10 was typically one to two thirds of HSE06's in our tests, both without spin–orbit coupling, which may narrow them."], "caution": "Some of these results are doubtful; see the notes after them.", "values": {"magnetic_order": "ferromagnetic", "kind_of_order_is_decided_in_this_method": false, "net_moment_μB_per_formula_unit": 5.0, "magnetisation_T": 0.086, "site_moments_μB": {"Pu": 4.98}, "with_spin_orbit": {"sizes_of_spin_moments_μB": {"Pu": 4.8}, "net_spin_moment_μB_per_formula_unit": 4.86}, "without_it_on_the_same_k_points": {"sizes_of_spin_moments_μB": {"Pu": 4.99}, "net_spin_moment_μB_per_formula_unit": 5.0}, "list_of_orders_from_another_structure_or_filling": [{"order": "spins opposed in all of the Pu–Pu pairs at 9.39 Å, half at 9.42 Å and half at 10.38 Å", "energy_meV_per_magnetic_atom": -2.6}, {"order": "spins opposed in none of the Pu–Pu pairs at 9.39 Å, all at 9.42 Å and none at 10.38 Å", "energy_meV_per_magnetic_atom": -0.8}, {"order": "spins opposed in none of the Pu–Pu pairs at 9.39 Å, none at 9.42 Å and all at 10.38 Å", "energy_meV_per_magnetic_atom": -0.6}, {"order": "parallel spins", "energy_meV_per_magnetic_atom": 0}]}, "structure": {"cell": {"a": 9.409, "c": 26.529}, "sites": [["Cs", "3a", 0, 0, 0], ["Cs", "9e", 0.5, 0, 0], ["La", "9d", 0.5, 0, 0.5], ["Pu", "3b", 0, 0, 0.5], ["Te", "6c", 0, 0, 0.2332], ["Te", "18h", 0.1639, 0.8361, 0.5655]], "relaxed_in": "r²SCAN+rVV10", "starting_structure": "a calculated one from the Alexandria database"}, "ground_state": {"method": "r²SCAN+rVV10", "program": "dft", "energy_above_hull_meV_per_atom": 1}, "notes_on_the_results": {"notes": ["By their coarse meshes of k-points, the list's energies can be several meV off.", "The runs in the list of orders had another structure, spin state or filling of the orbitals than the ground state, so their energies don't measure the coupling of its spins.", "The magnetic order is undecided, since the lowest states are too close to rank with confidence. One of them has opposed spins and no net moment, and the values are for another.", "This is the lowest state found from 11 collinear starts. The list's distances and energies, per Pu, are from rougher runs with fewer k-points, on one structure close to the final one. With the two compared states relaxed and with the full k-points, the best other state lies 0.1 meV per Pu higher. The list leaves out further states, from +3.1 up.", "Parallel spins gain 229 meV per Pu on leaving the crystal's symmetry, under which the electrons share a degenerate level's orbitals equally. That comes from filling some of those orbitals rather than others, together with the distortion, and mostly from the filling if the atoms hardly move.", "Spin–orbit coupling, which the search of orders leaves out, splits an f shell's levels by itself, so the real crystal may gain nothing by distorting."]}}